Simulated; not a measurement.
{"series": "Guests put into the same voids of amorphous Ni₅₅W₄₅, in which only the guest changes", "guest": "Pd", "host": "amorphous Ni₅₅W₄₅", "what": "One extra Pd atom, put in turn into each cell's roomiest void and the roomiest that lies 4.5 Å or more from that, and the lowest way that was found out of the place in which it comes to rest. That can be the site of a host atom, which it has pushed away. These are single hops, often uphill or with neighbours moving too, and not a path across the film.", "method": "Plane-wave PAW DFT in our DFT code, in neutral cells at the host's own lattice, with a Gaussian smearing of 0.1 eV and no vibrational terms. r²SCAN relaxed the atoms to about 0.025 eV/Å, and ran climbing-image elastic bands to 0.06, at the one k-point (¼, ¼, ¼) and without the program's default test that a top has only one unstable direction. Its energies are single points with a search for lower electronic states, on a shifted 2×2×2 mesh, with a smooth cutoff centred on 510 eV, and are extrapolated to no smearing. PBEsol and RPBE have the same structures, scaled to the host's volume in that functional, with no relaxation or search of their own, so a very low barrier can come out negative. They start from r²SCAN's state, or for a foreign guest from V to Ni afresh, with a moment on it.", "search": "The learned potential PET-MAD-S 1.6 let the guest fall, up to six times, to any lower state that it found within 2 Å or behind a barrier under 0.3 eV. It then pulled it in up to 16 directions until it rested in a well 2 Å or more away, and relaxed up to six of those paths. r²SCAN ran up to four of the lowest. From r²SCAN's start, another learned potential then made bands to up to 32 points around the guest, and r²SCAN ran up to three of the lowest. Where r²SCAN met a lower start, both searches proposed again from there, for up to six rounds in all. r²SCAN's lowest band from the last start that moves the guest 1.8 Å or more is given, with any that ends in a well preferred. In 4 of the voids a like guest's result pointed to a much lower path or site, so its path, or its whole structure with this guest in its place, was tried too, with more rounds from any lower start. ", "definitions": "The solution energy is the cell's with the guest, less the host's and that of an atom of the guest's element. Where the host relaxed to a lower state once the guest was taken out, that state is the reference (host_settled_by_eV). The barrier is the path's top over its start, and the top over the element is the sum of those two. Any settling of the glass along the path counts in its top and end. An element's reference is its crystal, relaxed in each functional: face-centred cubic Pd (μB an atom: 0.4 in r²SCAN, 0.2 in PBEsol, 0.4 in RPBE, though the real metal is no magnet). A rate is (kT/h) exp(−barrier/kT), with that prefactor assumed, for a guest that is already at the start. It ignores the hop back, and so is no rate of diffusion. Neighbours lie within 0.45 Å of the sum of the two covalent radii. Charges and volumes are Bader's, and are null where the program warned of unstable basins at or beside the guest, and for Be, whose charges proved erratic. Moments are Hirshfeld's, and in a host that is otherwise no magnet a small one on the cell alone may be an artefact. atoms_near lists those within 3.6 Å of the guest, by their x, y and z from it in Å. band is at the one k-point, and gives each image's distance of the guest from its start in Å, and its energy in eV. Of the other bands, an unfinished one was usually stopped as too high, so its top is no saddle, and one to no well ends under 0.05 eV below its top. band's_warnings are the program's own codes. estimated_change_at_a_relaxed_volume_eV comes from the pressures and the bulk modulus, and isn't included in any value.", "lab_check": "This missed its check. In 16 scored cases in glasses of metals alone, the main method's mean barrier was on average 48% from the measured activation energy of diffusion (Hahn et al., 1987; Dörner and Mehrer, 1991; Sharma et al., 1994; Faupel et al., 2003; Rigoni et al., 2024), and too low in all, where our mark was 20%. So these single hops' barriers and rates shouldn't be taken for those of long-range diffusion. Changes between guests in one glass were off by a mean of 0.18 eV, or 65% of their measured size, and 8 of the 8 over 0.3 eV had the right sign. Ag's mean barrier in CuZr was 32% over a doubtful measurement that we had set aside beforehand. No solution energy was checked.", "known_errors": "Sites differ, so in nitrides and carbides a case's mean solution energy has a standard error of about 0.24 eV (34% of its typical size), and its mean barrier one of 0.23 eV (18%). In other hosts those are 0.16 eV (26%) and 0.18 eV (16%). A missed path leaves a barrier too high, and a missed site leaves a solution energy too high and usually its barrier too low. A settling of the glass that no run exposed counts as binding, and leaves a solution energy too low. The later rounds of the search lowered the first round's top by over 0.1 eV in 161 of 791 voids. In 5% of hops the motion across the top is chiefly the host's, so the barrier of the guest's own step may differ. In 15 cases, a search twice as hard from another seed moved 90 solution energies by a mean of 0.24 eV (31% of their mean size): 22 down and 14 up by over 0.1 eV, and at worst by 2.0. It moved 88 barriers by a mean of 0.29 eV (22% of their mean size): 22 down and 24 up by over 0.1 eV, and at worst by 2.5. It moved those 15 cases' mean barriers by a mean of 0.16 eV (12% of their mean size). Going from the one k-point to the mesh moved 1309 barriers of voids and vacancies by a mean of 0.05 eV (5% of their mean size), and a 3×3×3 mesh then moved 16 voids' barriers by a mean of 0.02 eV (1% of their mean size). VASP's r²SCAN, on the same structures, differed from 23 barriers by a mean of 0.005 eV (0.5% of their mean size). The test of a top's order left 13 voids' barriers unchanged, 12 of them in metallic glasses. Three more, in trial cells of nitrides, gave no comparison, as the repeat found a lower start. No larger cell was tried.", "the_host": {"cells": "3 periodic cells with no surface, chosen from four or five for a low energy and no strong Bragg peak, though so small a cell can be partly ordered or demixed. Learned potentials quenched them from the melt (NEP89, under 1 GPa, at about 2 and 30 K/ps; PET-MAD-S 1.6 at about 60 K/ps). The learned PET-MAD-S 1.6 annealed each briefly and kept whichever of 520 or more local disturbances, swaps of unlike atoms among them, lowered it, and r²SCAN relaxed it to about zero stress. Such a glass can still settle further, and a deposited film can be more porous, less pure or crystalline.", "atoms_in_a_cell": {"Ni": 55, "W": 45}, "in_r²SCAN_without_spin": {"density_g_cm3": 14.75, "one_cell's_rough_bulk_modulus_GPa": 280, "states_at_the_Fermi_level_per_eV_and_atom": 0.85, "mean_Bader_charges_e": {"Ni": -0.38, "W": 0.46}}}, "over_the_voids": {"solution_energy_eV": {"count": 6, "mean": {"r²SCAN": 0.0, "PBEsol": -0.11, "RPBE": 0.02}, "r²SCAN's_range": [-0.62, 0.59], "r²SCAN's_standard_error": 0.18, "methods'_agreement_beyond_0.05_eV": {"on_each_member's_sign": {"agree": 5, "disagree": 0, "too_close_to_tell": 1}, "on_each_pair's_order": {"agree": 14, "disagree": 0, "too_close_to_tell": 1}}}, "barrier_eV": {"count": 6, "mean": {"r²SCAN": 1.92, "PBEsol": 1.97, "RPBE": 1.74}, "r²SCAN's_range": [0.98, 3.0], "r²SCAN's_standard_error": 0.3, "methods'_agreement_beyond_0.05_eV": {"on_each_member's_sign": {"agree": 6, "disagree": 0}, "on_each_pair's_order": {"agree": 15, "disagree": 0}}}, "top_over_the_element_eV": {"count": 6, "mean": {"r²SCAN": 1.92, "PBEsol": 1.86, "RPBE": 1.76}, "r²SCAN's_range": [1.26], "r²SCAN's_standard_error": 0.25, "methods'_agreement_beyond_0.05_eV": {"on_each_member's_sign": {"agree": 6, "disagree": 0}, "on_each_pair's_order": {"agree": 15, "disagree": 0}}}}, "voids": [{"cell": 1, "took_the_site_of_a_host_atom": "Ni", "solution_energy_eV": {"r²SCAN": -0.41, "PBEsol": -0.55, "RPBE": -0.36}, "barrier_eV": {"r²SCAN": 1.88, "PBEsol": 1.93, "RPBE": 1.67}, "top_over_the_element_eV": {"r²SCAN": 1.48, "PBEsol": 1.38, "RPBE": 1.3}, "end_over_start_eV": {"r²SCAN": 1.13, "PBEsol": 1.08, "RPBE": 0.99}, "log10_of_the_hop's_rate_per_s": {"100 °C": {"r²SCAN": -12.5, "PBEsol": -13.1, "RPBE": -9.6, "spread": 3.5}, "400 °C": {"r²SCAN": -0.9, "PBEsol": -1.3, "RPBE": 0.7, "spread": 2.0}}, "in_r²SCAN": {"start's_distance_from_the_void_Å": 1.9, "at_the_start": {"neighbours": {"Ni": {"count": 7, "shortest_Å": 2.59, "mean_Å": 2.78}, "W": {"count": 7, "shortest_Å": 2.64, "mean_Å": 2.92}}, "charge_e": -0.52, "volume_Å³": 16.1, "moment_μB": 0.0}, "host_atoms_displaced_over_1_Å_at_the_start": {"Ni": 3}, "rise_in_the_cell's_pressure_on_insertion_GPa": 2.72, "estimated_change_at_a_relaxed_volume_eV": {"solution_energy": -0.11, "barrier": -0.08}, "at_the_top": {"neighbours": {"Ni": {"count": 5, "shortest_Å": 2.48, "mean_Å": 2.56}, "W": {"count": 6, "shortest_Å": 2.69, "mean_Å": 2.85}}, "charge_e": -0.53, "volume_Å³": 15.8, "moment_μB": 0.0}, "moving_most_across_the_top": "the guest", "at_the_end": {"neighbours": {"Ni": {"count": 6, "shortest_Å": 2.49, "mean_Å": 2.54}, "W": {"count": 6, "shortest_Å": 2.6, "mean_Å": 2.79}}, "charge_e": -0.67, "volume_Å³": 15.3, "moment_μB": 0.0}, "jump_Å": 2.62, "neighbours_left_behind": 7, "other_atoms_that_moved_over_1_Å": ["W 2.8", "Ni 2.8", "W 2.8", "Ni 2.6"], "band": [[0.0, 0.0], [0.5, 1.4], [0.7, 0.95], [1.1, 1.51], [1.5, 1.49], [1.8, 1.86], [1.9, 1.78], [2.1, 1.7], [2.4, 1.34], [2.5, 1.27], [2.6, 1.19]], "other_bands'_tops_eV": ["3.58", "3.84", "5.14", "4.20 (unfinished)", "4.53 (unfinished)"], "moved_with_spin": false, "rise_in_the_cell's_pressure_from_start_to_top_GPa": 0.84}}, {"cell": 1, "took_the_site_of_a_host_atom": "W", "solution_energy_eV": {"PBEsol": -0.2, "RPBE": -0.05}, "barrier_eV": {"r²SCAN": 3.0, "PBEsol": 3.06, "RPBE": 2.78}, "top_over_the_element_eV": {"PBEsol": 2.87, "RPBE": 2.73}, "end_over_start_eV": {"r²SCAN": 0.52, "PBEsol": 0.56, "RPBE": 0.42}, "log10_of_the_hop's_rate_per_s": {"100 °C": {"r²SCAN": -27.6, "PBEsol": -28.5, "RPBE": -24.6, "spread": 3.9}, "400 °C": {"r²SCAN": -9.3, "PBEsol": -9.8, "RPBE": -7.6, "spread": 2.2}}, "in_r²SCAN": {"start's_distance_from_the_void_Å": 1.9, "at_the_start": {"neighbours": {"Ni": {"count": 4, "shortest_Å": 2.45, "mean_Å": 2.68}, "W": {"count": 8, "shortest_Å": 2.68, "mean_Å": 2.84}}, "charge_e": -0.66, "volume_Å³": 16.2, "moment_μB": 0.0, "cell's_moment_μB": 1.0, "atoms_near": "Ni -1.74 0.98 -1.42; Ni 1.52 -0.10 2.14; W -2.39 -1.19 -0.20; W 2.27 -1.47 0.00; Ni -0.21 2.72 -0.28; W 2.30 1.49 0.21; W 0.12 1.96 2.01; W 0.09 -2.19 1.76; Ni -0.40 -0.68 -2.78; W 0.64 1.64 -2.33; W -2.42 1.15 1.35; W -0.29 -2.70 -1.41; Ni -0.78 -0.21 3.04; W 2.82 0.24 -2.09"}, "host_atoms_displaced_over_1_Å_at_the_start": {"Ni": 3, "W": 3}, "rise_in_the_cell's_pressure_on_insertion_GPa": 2.9, "estimated_change_at_a_relaxed_volume_eV": {"solution_energy": -0.13, "barrier": -0.17}, "at_the_top": {"neighbours": {"Ni": {"count": 3, "shortest_Å": 2.28, "mean_Å": 2.43}, "W": {"count": 7, "shortest_Å": 2.51, "mean_Å": 2.77}}, "charge_e": -0.75, "volume_Å³": 15.9, "moment_μB": 0.0, "cell's_moment_μB": 0.9, "atoms_near": "Ni -0.98 1.36 1.55; Ni -0.75 -0.12 -2.26; W 2.16 -0.88 0.94; W -0.82 -2.21 -0.92; Ni 1.51 -1.49 -1.54; W 0.10 2.24 -1.40; W -2.73 -0.37 0.72; W 2.52 0.82 -1.23; W 1.80 2.10 0.95; W -0.20 -1.45 2.61; Ni 1.10 0.59 2.91; Ni 0.48 -3.27 1.05; Ni -1.92 -2.63 1.28"}, "moving_most_across_the_top": "Ni, 2.3 Å from the guest", "at_the_end": {"neighbours": {"Ni": {"count": 7, "shortest_Å": 2.49, "mean_Å": 2.56}, "W": {"count": 5, "shortest_Å": 2.63, "mean_Å": 2.75}}, "charge_e": -0.64, "volume_Å³": 15.1, "moment_μB": 0.0}, "jump_Å": 2.21, "neighbours_left_behind": 6, "other_atoms_that_moved_over_1_Å": ["Ni 2.7"], "band": [[0.0, 0.0], [0.5, 0.45], [0.9, 1.54], [1.0, 2.64], [1.1, 2.96], [1.2, 2.85], [1.2, 2.86], [1.3, 2.35], [1.6, 1.94], [2.0, 0.73], [2.2, 0.48]], "other_bands'_tops_eV": ["2.96", "3.09 (unfinished)", "3.67 (unfinished)", "4.04 (unfinished)", "5.08 (unfinished)"], "moved_with_spin": false, "rise_in_the_cell's_pressure_from_start_to_top_GPa": 1.6}}, {"cell": 2, "took_the_site_of_a_host_atom": "Ni", "doubts": ["Some of these results are doubtful; see the notes after them."], "solution_energy_eV": {"r²SCAN": -0.62, "PBEsol": -0.74, "RPBE": -0.55}, "barrier_eV": {"r²SCAN": 2.55, "PBEsol": 2.64, "RPBE": 2.47}, "top_over_the_element_eV": {"r²SCAN": 1.92, "PBEsol": 1.9, "RPBE": 1.92}, "end_over_start_eV": {"r²SCAN": 2.05, "PBEsol": 2.21, "RPBE": 1.98}, "log10_of_the_hop's_rate_per_s": {"100 °C": {"r²SCAN": -21.5, "PBEsol": -22.8, "RPBE": -20.5, "spread": 2.3}, "400 °C": {"r²SCAN": -5.9, "PBEsol": -6.6, "RPBE": -5.3, "spread": 1.3}}, "in_r²SCAN": {"start's_distance_from_the_void_Å": 1.3, "at_the_start": {"neighbours": {"Ni": {"count": 5, "shortest_Å": 2.49, "mean_Å": 2.65}, "W": {"count": 8, "shortest_Å": 2.61, "mean_Å": 2.86}}, "charge_e": -0.6, "volume_Å³": 15.4, "moment_μB": 0.0}, "host_atoms_displaced_over_1_Å_at_the_start": {"Ni": 1}, "rise_in_the_cell's_pressure_on_insertion_GPa": 2.49, "estimated_change_at_a_relaxed_volume_eV": {"solution_energy": -0.09, "barrier": -0.13}, "at_the_top": {"neighbours": {"Ni": {"count": 4, "shortest_Å": 2.48, "mean_Å": 2.59}, "W": {"count": 9, "shortest_Å": 2.63, "mean_Å": 2.91}}, "charge_e": -0.6, "volume_Å³": 16.0, "moment_μB": 0.0, "atoms_near": "Ni -1.68 0.38 1.79; Ni -2.48 0.23 -0.51; Ni 0.63 -2.46 0.69; W 1.42 0.77 -2.08; W 2.50 -0.96 0.28; Ni -0.93 2.03 -1.56; W -1.14 -0.30 -2.50; W 0.55 1.67 2.16; W 0.61 -0.96 2.60; W 0.58 -2.09 -1.94; W -1.67 -2.05 1.75; W -1.63 2.65 0.69; W 1.05 3.03 -0.14; Ni 2.89 1.58 0.49"}, "moving_most_across_the_top": "Ni, 4.0 Å from the guest", "at_the_end": {"neighbours": {"Ni": {"count": 8, "shortest_Å": 2.45, "mean_Å": 2.7}, "W": {"count": 4, "shortest_Å": 2.64, "mean_Å": 2.71}}, "charge_e": -0.51, "volume_Å³": 16.0, "moment_μB": 0.0}, "jump_Å": 2.5, "neighbours_left_behind": 8, "other_atoms_that_moved_over_1_Å": ["Ni 3.8", "Ni 1.5", "W 1.1"], "band": [[0.0, 0.0], [0.1, 0.27], [0.2, 1.1], [0.1, 2.43], [0.1, 2.16], [0.1, 2.51], [0.1, 2.01], [0.3, 1.25], [1.2, 1.56], [2.5, 2.13], [2.5, 2.04]], "band's_warnings": ["neb_end_point"], "other_bands'_tops_eV": ["3.27", "3.60 (unfinished)", "3.63 (unfinished)", "3.73 (unfinished)", "3.99 (unfinished)", "4.62 (unfinished)"], "moved_with_spin": false, "rise_in_the_cell's_pressure_from_start_to_top_GPa": 1.37}, "notes_on_the_results": {"doubts": ["The motion across the top is chiefly that of other atoms, so the barrier of the hopping atom's own step may differ."]}}, {"cell": 2, "took_the_site_of_a_host_atom": "Ni", "solution_energy_eV": {"r²SCAN": 0.28, "PBEsol": 0.13, "RPBE": 0.28}, "barrier_eV": {"r²SCAN": 0.98, "PBEsol": 1.01, "RPBE": 0.86}, "top_over_the_element_eV": {"r²SCAN": 1.26, "PBEsol": 1.14, "RPBE": 1.14}, "end_over_start_eV": {"r²SCAN": 0.54, "PBEsol": 0.58, "RPBE": 0.4}, "log10_of_the_hop's_rate_per_s": {"100 °C": {"r²SCAN": -0.4, "PBEsol": -0.8, "RPBE": 1.3, "spread": 2.1}, "400 °C": {"r²SCAN": 5.8, "PBEsol": 5.6, "RPBE": 6.7, "spread": 1.1}}, "in_r²SCAN": {"start's_distance_from_the_void_Å": 1.7, "at_the_start": {"neighbours": {"Ni": {"count": 7, "shortest_Å": 2.49, "mean_Å": 2.65}, "W": {"count": 7, "shortest_Å": 2.51, "mean_Å": 2.95}}, "charge_e": -0.57, "volume_Å³": 15.3, "moment_μB": 0.0, "atoms_near": "Ni -1.70 0.40 -1.76; W 2.09 -0.65 1.24; Ni -2.35 0.64 0.71; W 0.87 0.83 -2.27; Ni -0.26 -1.80 1.83; Ni -0.25 -1.66 -1.97; Ni -0.62 2.42 0.92; W -0.09 0.72 2.59; W -2.11 -1.85 0.07; Ni 2.09 -1.43 -1.29; Ni 2.70 0.85 -0.54; W 0.63 -3.26 -0.20; W 1.36 3.01 -0.65; W 2.04 2.07 1.74"}, "host_atoms_displaced_over_1_Å_at_the_start": {"Ni": 2, "W": 2}, "rise_in_the_cell's_pressure_on_insertion_GPa": 2.69, "estimated_change_at_a_relaxed_volume_eV": {"solution_energy": -0.11, "barrier": -0.04}, "at_the_top": {"neighbours": {"Ni": {"count": 5, "shortest_Å": 2.36, "mean_Å": 2.59}, "W": {"count": 7, "shortest_Å": 2.51, "mean_Å": 2.9}}, "charge_e": -0.58, "volume_Å³": 15.8, "moment_μB": 0.0, "atoms_near": "Ni -0.91 2.07 -0.66; W -0.62 -2.28 -0.85; Ni 1.17 -2.03 0.96; Ni 0.01 0.49 -2.49; Ni 1.34 2.24 0.04; W 1.73 0.58 1.92; W -0.50 -0.54 2.60; W 2.81 -0.49 -0.22; Ni -2.17 -0.50 -1.87; W -0.95 2.24 1.88; W -3.05 1.07 -0.27; W -2.87 -1.58 0.42; Ni 1.43 -1.58 -2.61; Ni -2.72 0.51 2.00; Ni -1.11 -2.91 1.63"}, "moving_most_across_the_top": "the guest", "at_the_end": {"neighbours": {"Ni": {"count": 6, "shortest_Å": 2.37, "mean_Å": 2.72}, "W": {"count": 7, "shortest_Å": 2.54, "mean_Å": 2.75}}, "charge_e": -0.66, "volume_Å³": 15.2, "moment_μB": 0.0}, "jump_Å": 2.58, "neighbours_left_behind": 7, "other_atoms_that_moved_over_1_Å": ["W 2.1", "Ni 1.7"], "band": [[0.0, 0.0], [0.1, 0.12], [0.5, 0.27], [0.9, 0.45], [1.4, 0.81], [1.9, 0.99], [2.3, 0.84], [2.6, 0.55]], "other_bands'_tops_eV": ["0.99", "1.19 (unfinished)", "1.62 (unfinished)", "1.65 (unfinished)"], "moved_with_spin": false, "rise_in_the_cell's_pressure_from_start_to_top_GPa": 0.51}}, {"cell": 3, "took_the_site_of_a_host_atom": "Ni", "solution_energy_eV": {"r²SCAN": 0.59, "PBEsol": 0.55, "RPBE": 0.59}, "barrier_eV": {"r²SCAN": 1.59, "PBEsol": 1.63, "RPBE": 1.4}, "top_over_the_element_eV": {"r²SCAN": 2.18, "PBEsol": 2.18, "RPBE": 1.99}, "end_over_start_eV": {"r²SCAN": 1.14, "PBEsol": 1.11, "RPBE": 0.86}, "log10_of_the_hop's_rate_per_s": {"100 °C": {"r²SCAN": -8.6, "PBEsol": -9.1, "RPBE": -6.0, "spread": 3.1}, "400 °C": {"r²SCAN": 1.3, "PBEsol": 0.9, "RPBE": 2.7, "spread": 1.8}}, "in_r²SCAN": {"start's_distance_from_the_void_Å": 2.0, "at_the_start": {"neighbours": {"Ni": {"count": 4, "shortest_Å": 2.5, "mean_Å": 2.61}, "W": {"count": 7, "shortest_Å": 2.66, "mean_Å": 2.74}}, "charge_e": -0.7, "volume_Å³": 15.5, "moment_μB": 0.0, "atoms_near": "Ni 1.41 0.09 2.07; Ni 0.60 0.13 -2.50; Ni -1.15 -0.70 2.20; W 0.66 -2.37 -1.02; W -1.83 -1.96 -0.02; W -0.48 1.75 1.97; W -2.01 0.88 -1.54; W 0.09 2.65 -0.58; W 2.46 1.00 -0.80; Ni 2.43 -1.30 0.35; W 0.33 -2.50 1.63; Ni -1.16 -1.42 -2.57; Ni -2.53 1.96 0.61; Ni 2.06 2.21 1.26; Ni 2.67 -1.28 -2.03"}, "host_atoms_displaced_over_1_Å_at_the_start": {"Ni": 4}, "rise_in_the_cell's_pressure_on_insertion_GPa": 3.34, "estimated_change_at_a_relaxed_volume_eV": {"solution_energy": -0.16, "barrier": -0.08}, "at_the_top": {"neighbours": {"Ni": {"count": 5, "shortest_Å": 2.33, "mean_Å": 2.51}, "W": {"count": 6, "shortest_Å": 2.43, "mean_Å": 2.82}}, "charge_e": -0.58, "volume_Å³": 14.9, "moment_μB": 0.0}, "moving_most_across_the_top": "the guest", "at_the_end": {"neighbours": {"Ni": {"count": 7, "shortest_Å": 2.38, "mean_Å": 2.62}, "W": {"count": 5, "shortest_Å": 2.39, "mean_Å": 2.77}}, "charge_e": -0.66, "volume_Å³": 14.9, "moment_μB": 0.0}, "jump_Å": 2.4, "neighbours_left_behind": 5, "other_atoms_that_moved_over_1_Å": ["Ni 3.1", "Ni 2.7", "Ni 2.5", "Ni 1.1"], "band": [[0.0, 0.0], [0.0, 0.39], [0.1, 0.61], [0.1, 0.69], [0.1, 0.8], [0.6, 1.2], [0.9, 1.5], [1.3, 1.66], [1.8, 1.39], [2.2, 1.12], [2.4, 1.08]], "other_bands'_tops_eV": ["1.66", "1.97", "2.27 (unfinished)", "2.27 (unfinished)", "2.28 (unfinished)", "2.46 (unfinished)", "3.97 (unfinished)", "4.02 (unfinished)"], "moved_with_spin": false, "rise_in_the_cell's_pressure_from_start_to_top_GPa": 0.7}}, {"cell": 3, "took_the_site_of_a_host_atom": "Ni", "solution_energy_eV": {"r²SCAN": 0.16, "PBEsol": 0.12, "RPBE": 0.22}, "barrier_eV": {"r²SCAN": 1.53, "PBEsol": 1.55, "RPBE": 1.25}, "top_over_the_element_eV": {"r²SCAN": 1.69, "PBEsol": 1.67, "RPBE": 1.47}, "end_over_start_eV": {"r²SCAN": 0.86, "PBEsol": 0.94, "RPBE": 0.68}, "log10_of_the_hop's_rate_per_s": {"100 °C": {"r²SCAN": -7.7, "PBEsol": -8.0, "RPBE": -4.1, "spread": 3.9}, "400 °C": {"r²SCAN": 1.7, "PBEsol": 1.5, "RPBE": 3.8, "spread": 2.3}}, "in_r²SCAN": {"start's_distance_from_the_void_Å": 1.6, "at_the_start": {"neighbours": {"Ni": {"count": 9, "shortest_Å": 2.56, "mean_Å": 2.73}, "W": {"count": 6, "shortest_Å": 2.74, "mean_Å": 2.88}}, "charge_e": -0.5, "volume_Å³": 15.4, "moment_μB": 0.0, "atoms_near": "Ni -1.82 1.62 -0.76; Ni 0.07 0.61 2.51; Ni 0.02 -1.75 -1.91; Ni 2.16 0.50 1.42; Ni 0.51 2.00 -1.74; W 0.95 -1.65 1.97; W -2.30 -1.35 -0.69; W 0.38 2.67 0.61; W 2.32 -1.40 -0.66; Ni -1.17 0.14 -2.56; Ni -0.06 -2.82 0.22; Ni 1.38 0.13 -2.56; Ni -1.93 1.49 1.63; W -1.93 -1.09 1.98; W 2.92 1.19 -0.79"}, "host_atoms_displaced_over_1_Å_at_the_start": {"Ni": 2}, "rise_in_the_cell's_pressure_on_insertion_GPa": 3.02, "estimated_change_at_a_relaxed_volume_eV": {"solution_energy": -0.13, "barrier": -0.07}, "at_the_top": {"neighbours": {"Ni": {"count": 7, "shortest_Å": 2.31, "mean_Å": 2.67}, "W": {"count": 5, "shortest_Å": 2.46, "mean_Å": 2.77}}, "charge_e": -0.62, "volume_Å³": 15.3, "moment_μB": 0.0, "atoms_near": "Ni 1.72 1.32 -0.79; W -1.65 -1.11 -1.44; W -1.18 -0.49 2.16; Ni -0.56 2.29 -0.96; W 1.96 -0.91 1.47; Ni 1.17 -1.05 -2.19; Ni 1.14 -2.46 -0.17; Ni -0.95 2.14 1.41; Ni 1.16 1.34 2.09; W -2.61 1.13 -0.02; Ni 0.03 0.90 -2.82; Ni 0.14 -2.62 2.20; W -1.18 -3.22 0.17"}, "moving_most_across_the_top": "Ni, 4.2 Å from the guest", "at_the_end": {"neighbours": {"Ni": {"count": 6, "shortest_Å": 2.59, "mean_Å": 2.7}, "W": {"count": 6, "shortest_Å": 2.49, "mean_Å": 2.8}}, "charge_e": -0.62, "volume_Å³": 15.7, "moment_μB": 0.0}, "jump_Å": 2.19, "neighbours_left_behind": 7, "other_atoms_that_moved_over_1_Å": ["Ni 2.5", "Ni 2.0", "W 1.6", "Ni 1.3"], "band": [[0.0, 0.0], [0.2, 0.32], [0.5, 0.89], [0.7, 1.19], [1.1, 1.6], [1.4], [1.6, 1.61], [1.7, 1.59], [2.0, 1.28], [2.2, 1.01]], "other_bands'_tops_eV": ["2.10 (unfinished)", "2.33 (unfinished)", "3.46 (unfinished)", "3.54 (unfinished)", "3.60 (unfinished)"], "moved_with_spin": false, "rise_in_the_cell's_pressure_from_start_to_top_GPa": 0.73}}], "run_times": ["a search for paths on the learned potential PET-MAD-S 1.6 (101 atoms): 2,848 s on 16 vCPUs (AMD EPYC).", "r²SCAN relaxations and elastic bands in our DFT code, for a guest in a void, 21 runs (101 atoms): 34 to 127 s each on one H100.", "searches for saddles and their ends with a learned potential, and not DFT, 8 runs (101 atoms): 23 to 141 s each on one shared H100.", "searches for lower electronic states, and single points in r²SCAN, PBEsol and RPBE, in our DFT code, 7 runs (100 to 101 atoms): 49 to 165 s each on one H100.", "a search for paths on the learned potential PET-MAD-S 1.6, 2 runs (101 atoms): 2,437 to 2,612 s each on 4 vCPUs (AMD EPYC).", "r²SCAN relaxation of an element's crystal in our DFT code (1 atoms): 9 s on 8 vCPUs (AMD EPYC).", "PBEsol relaxation of an element's crystal in our DFT code (1 atoms): 9 s on 8 vCPUs (AMD EPYC).", "RPBE relaxation of an element's crystal in our DFT code (1 atoms): 8 s on 8 vCPUs (AMD EPYC).", "searches for lower electronic states, and single points in r²SCAN, PBEsol and RPBE, in our DFT code, 2 runs (100 atoms): 46 to 49 s each on one H200."]}